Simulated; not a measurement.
{"material": "amorphous Fe₈₀B₁₅Zr₅", "nominal_atomic_percent": {"B": 15.0, "Fe": 80.0, "Zr": 5.0}, "how_its_cells_were_made": "The learned potential PET-OMat-S 1.0 cooled 4 melts of about 100 atoms (starting temperature 2600 to 2700 K) at 71 to 73 K/ps, with its pressure corrected to DFT's, to 45% of their starting temperature, and then to 300 K in a few ps. VASP, in r²SCAN at one k-point, with collinear spin from a ferromagnetic start, then relaxed each glass's atoms and volume at 0 K. So fast a quench leaves more disorder than a real glass has, and the composition may really crystallise or unmix.", "cell": "Number 1 of 4. One cell's values scatter about the glass's.", "atoms_in_the_cell": {"B": 16, "Fe": 83, "Zr": 5}, "structure": {"method": "A learned potential's quench, relaxed in r²SCAN by VASP.", "cubic_cell_side_angstrom": 10.585, "positions_angstrom": {"B": [[9.84, 4.18, 5.76], [3.08, 1.69, 5.07], [3.81, 9.76, 0.15], [4.41, 6.9, 5.65], [4.98, 9.18, 3.29], [0.56, 9.85, 8.7], [4.05, 5.49, 4.4], [8.27, 1.14, 3.36], [1.92, 0.13, 2.02], [8.88, 7.88, 9.88], [1.19, 5.97, 10.13], [9.87, 0.55, 8.39], [1.34, 2.56, 0.17], [2.73, 4.52, 7.92], [10.02, 4.77, 7.39], [8.24, 2.19, 8.19]], "Fe": [[8.29, 3.34, 2.87], [0.3, 0.91, 0.94], [3.47, 6.51, 7.75], [2.92, 7.78, 9.96], [9.51, 2.0, 9.83], [2.45, 2.53, 7.11], [5.78, 8.46, 5.17], [5.64, 3.93, 4.23], [6.43, 5.33, 2.41], [5.15, 6.73, 9.61], [6.5, 0.02, 2.64], [5.23, 8.52, 1.18], [2.87, 0.1, 6.41], [3.07, 5.33, 9.8], [1.28, 4.46, 6.39], [4.69, 7.1, 3.33], [1.41, 9.47, 0.35], [7.47, 9.29, 0.47], [7.32, 6.7, 0.47], [2.75, 0.91, 0.27], [10.25, 2.61, 7.34], [7.95, 7.34, 5.85], [9.99, 10.46, 4.61], [9.57, 7.99, 1.23], [5.91, 6.67, 7.25], [6.16, 2.67, 1.94], [4.04, 0.16, 2.21], [2.09, 0.18, 4.05], [4.2, 8.71, 7.1], [0.98, 2.1, 5.14], [10.18, 3.36, 1.09], [0.61, 0.28, 6.71], [10.27, 1.66, 3.0], [3.3, 8.69, 4.75], [10.25, 6.35, 5.91], [1.14, 6.97, 1.34], [4.7, 2.49, 6.04], [2.95, 8.64, 2.13], [2.87, 3.77, 4.65], [9.0, 10.05, 2.37], [8.92, 6.42, 8.2], [0.65, 9.23, 2.7], [7.57, 10.2, 4.85], [8.95, 4.07, 8.98], [3.89, 6.38, 1.21], [8.44, 5.28, 4.36], [6.69, 1.87, 4.55], [0.78, 3.98, 9.18], [5.44, 4.61, 0.28], [1.6, 8.42, 7.33], [4.9, 0.17, 4.98], [9.73, 5.83, 10.4], [2.32, 6.51, 5.59], [1.83, 4.5, 1.05], [9.04, 5.66, 2.08], [6.97, 5.31, 9.11], [8.14, 1.37, 1.06], [6.69, 2.62, 9.69], [7.15, 8.03, 8.8], [10.12, 7.22, 3.61], [4.21, 2.63, 0.68], [7.56, 0.29, 9.02], [7.86, 4.1, 0.62], [3.92, 4.36, 2.48], [5.24, 9.15, 9.36], [1.21, 1.26, 9.02], [0.85, 8.57, 5.11], [2.07, 2.31, 2.34], [2.3, 6.42, 3.27], [6.64, 1.54, 6.94], [9.02, 2.45, 4.92], [0.34, 7.9, 9.56], [2.63, 9.85, 8.88], [5.7, 0.52, 0.38], [6.55, 9.66, 7.09], [4.89, 4.1, 8.47], [8.77, 0.84, 6.61], [2.9, 3.01, 9.41], [4.28, 4.81, 6.3], [9.6, 10.0, 10.19], [6.2, 6.04, 4.91], [1.04, 6.16, 8.09], [4.35, 2.08, 3.46]], "Zr": [[7.41, 7.9, 3.06], [4.58, 1.05, 8.5], [7.39, 4.15, 6.66], [9.37, 8.92, 7.34], [0.42, 4.42, 3.56]]}}, "density": {"method": "The volume that VASP's r²SCAN gave after the learned potential's quench.", "known_error": "Against 31 measured amorphous metals it was 3% high on average, and its root-mean-square error in a change was 9%.", "g_per_cm3": 7.37}}